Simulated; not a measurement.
{"formula": "LaMgCdGe2", "space_group": "I-4m2", "property": "plasma frequency and Fermi velocity", "method": {"name": "r²SCAN", "program": "The DFT code and BoltzTraP2 26.3.1", "known_error": "In our tests on 28 metals, its plasma frequencies missed the measured ones by 13% in the median and were mostly too high, most of all in the magnets Fe and FeSn, at 1.7 and 2.6 times the measured."}, "notes": ["BoltzTraP2 interpolated the bands from 444 irreducible k-points. The sums over the Fermi surface are at 300 K, without spin–orbit coupling. The plasma frequency is Drude's, unscreened. All electrons are taken to have one mean free path λ, which isn't calculated. Correlations that make electrons heavier are left out."], "structure": {"cell": {"a": 4.337, "c": 12.036}, "sites": [["La", "2a", 0, 0, 0], ["Mg", "2c", 0, 0.5, 0.25], ["Cd", "2d", 0, 0.5, 0.75], ["Ge", "4e", 0, 0, 0.3936]], "relaxed_in": "r²SCAN", "starting_structure": "a calculated one from the Alexandria database"}, "values": {"plasma_frequency_eV": 4.73, "rms_fermi_velocity_1e5_m_per_s": 6.8, "resistivity_times_mean_free_path_1e-16_ohm_m2": 16.1, "lowest_plasma_frequency_eV": 3.64, "highest_plasma_frequency_eV": 6.38, "resistivity_times_mean_free_path_along_best_axis_1e-16_ohm_m2": 9.66, "resistivity_times_mean_free_path_along_worst_axis_1e-16_ohm_m2": 24.2}, "ground_state": {"method": "r²SCAN", "program": "dft", "energy_above_hull_meV_per_atom": 28, "magnetic_order": "none"}, "notes_on_the_results": {"notes": ["The plasma frequency is 3.64 eV in the ab plane and 6.38 along c, with a root mean square of 4.73. On their own k-mesh, these sums have 0.42 states per eV and atom at the Fermi level.", "The resistivity times λ is 24.2 × 10⁻¹⁶ Ω m² in the ab plane and 9.66 along c, with a harmonic mean of 16.1."]}, "run_times": {"this_property": ["r²SCAN single point with band energies, 4 runs (5 atoms, 400 k-points): from 16 s (bands at 87 k-points) to 43 s (bands at 320 k-points) on 4 vCPUs (Intel Xeon), summing to 1.9 min.", "r²SCAN single point with band energies (5 atoms, 400 k-points, bands at 444 k-points): 20 s on 16 vCPUs (Intel Xeon).", "BoltzTraP2, band interpolation and Boltzmann transport, 3 runs (5 atoms, 3 bands): from 8 s (87 irreducible k-points) to 10 s (180 irreducible k-points) on 4 vCPUs (Intel Xeon), summing to 26 s.", "Together these used 15 vCPU-minutes."]}}